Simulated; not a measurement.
{"formula": "Rb2HfBrCl5", "space_group": "I4mm", "property": "lattice thermal conductivity", "of": {"temperature_K": 600}, "method": {"name": "the phonons' Boltzmann equation with three-phonon, four-phonon and isotope scattering, and wave-like tunnelling between branches, on forces from r²SCAN+rVV10", "program": "The DFT code, phono3py 4.13 and FourPhonon 1.3, with our own scripts for the force constants", "known_error": "In our tests near 300 K, some in PBEsol, crystals that were too anharmonic for this method or had imaginary modes came out at 0.3 to 4 times the measured value."}, "notes": ["Br and Cl are ordered here on sites with like surroundings, over which a real sample may mix them at random. The conductivity is the ordered model's. Scattering by disorder is left out, so the disordered alloy's may be several times lower, above all where it mixes unlike masses.", "An element's sites are numbered in the order in which the structure lists them.", "Wavevectors q are in the reciprocal axes of the conventional cell.", "The values leave out spin–orbit coupling.", "The remaining notes are on the crystal's structure and ground state.", "The gap of a halide in r²SCAN+rVV10 is typically 25 to 35% too narrow, by our tests.", "With spin–orbit coupling a gap in r²SCAN+rVV10 is usually too narrow, so it needn't be nearer the real one than the gap without."], "caution": "Some of these results are doubtful; see the notes after them.", "values": {"conductivity_W_per_m_K": null}, "structure": {"cell": {"a": 7.145, "c": 10.189}, "sites": [["Rb", "4b", 0, 0.5, 0], ["Hf", "2a", 0, 0, 0.2483], ["Br", "2a", 0, 0, 0.5051], ["Cl", "2a", 0, 0, 0.0083], ["Cl", "8c", 0.242, 0.242, 0.2512]], "relaxed_in": "r²SCAN+rVV10", "starting_structure": "a calculated one from the Alexandria database"}, "ground_state": {"method": "r²SCAN+rVV10", "program": "dft", "energy_above_hull_meV_per_atom": 3, "magnetic_order": "none"}, "notes_on_the_results": {"notes": ["The conductivity isn't settled, since in displacements as large as thermal motion's at 600 K the cubic forces are 31.6% of the harmonic ones, and we trust force constants of the lattice at rest only up to 30%. The fitted force constants give no imaginary phonon.", "Its phonons' widths are on average 43.6% of their frequencies, counting none as over 100%, where we trust this perturbation theory only up to 8%. Without four-phonon scattering, whose calculated rates are unsure once they are so high, the mean width would be 17.9%. The solution itself came to 0.24 W/(m K), as a mean over directions. That and the figures below may be far off, and count as no values. In our tests, crystals that were too anharmonic mostly came out at 0.4 to 0.9 times their measured conductivities, but CuI at 4 times. The force constants were fitted to the forces in 132 randomly displaced supercells, with Born charges found by perturbation theory with r²SCAN.", "By direction, the solution came to 0.25 W/(m K) in the plane of a and b, and 0.21 along c.", "The heat capacity is 1.42 MJ/(m³ K). In displacements as large as classical thermal motion's, the cubic forces are 32% of the harmonic ones. The strongest bonds set that figure, which says little of a loosely held atom. Over all the modes, most of which carry little heat, the phonons' widths are on average 43.6% of their frequencies, and would be 17.9% without four-phonon scattering. Four-phonon collisions make 43% of the scattering of those that carry the heat.", "Half of the heat is carried by phonons below 28 cm⁻¹, and nine tenths below 284, in a spectrum that reaches 333 and whose widest gap runs from 200 to 270. Half is carried by free paths of over 0.65 nm, in modes that hold 2.0% of the heat capacity. Half is carried by phonons that are faster than 1.3 km/s, and half by those that live longer than 0.51 ps. These medians follow whichever modes still carry the heat, so more scattering can raise them.", "By frequency, in steps of 50 cm⁻¹ from zero, the shares of the heat are 77, 6, 2, 3, 0, 6 and 6%. By branch, counted from the lowest at each wavevector, the first 6 carry 22, 26, 17, 6, 3 and 4%, and the other 21 together 22%.", "These are the 8 modes with the largest shares of the heat on this mesh of 1,134 wavevectors, each with its number of equivalent wavevectors, its frequency, speed and lifetime, and their joint share: branch 3 at q = (1/9, 0, 0), ×4, 15 cm⁻¹, 2.7 km/s, 3.6 ps, 4.8%; branch 3 at q = (0, 0, 1/7), ×2, 12 cm⁻¹, 2.5 km/s, 6.5 ps, 3.2%; branch 1 at q = (1/9, 0, 0), ×4, 7 cm⁻¹, 1.3 km/s, 10 ps, 3.2%; branch 3 at q = (1/9, 1/9, 0), ×4, 19 cm⁻¹, 2.5 km/s, 2.8 ps, 2.6%; branch 2 at q = (1/9, 0, 0), ×4, 9 cm⁻¹, 1.8 km/s, 4.7 ps, 2.5%; branch 2 at q = (1/9, 0, 1/7), ×8, 10 cm⁻¹, 1.4 km/s, 3.7 ps, 2.2%; branch 1 at q = (1/9, 1/9, 1/7), ×8, 12 cm⁻¹, 1.5 km/s, 2.9 ps, 1.7%; branch 1 at q = (2/9, 1/9, 1/7), ×16, 18 cm⁻¹, 1.6 km/s, 1.4 ps, 1.6%. The modes nearest Γ also stand for the longer waves that the mesh misses, so their shares, and those of the lowest frequencies, depend on the mesh. The four-phonon rates are sampled at random, so the lifetime and share of a mode that is scattered mostly that way can be far off.", "It would be 31% higher without four-phonon scattering, the same with one isotope of each element, and the same by relaxation times, which treat every collision as resisting the flow. Tunnelling between modes gives 74% of it, or 0.18 W/(m K), which is left out of the shares of the heat above. Our own correction for the longest sound waves, which phono3py's mesh samples poorly, gives 3% of the conductivity. In grains of 100 nm, whose walls scatter every phonon, it is 0.24 W/(m K), or 100% as much. That includes 0.18 W/(m K) of tunnelling, which was calculated again with the walls' scattering added to the modes' widths. Of the heat in those grains, tunnelling aside, half is carried below 29 cm⁻¹ and nine tenths below 285, and the lowest three branches carry 64%. With tunnelling, the conductivity within such a grain is 0.25 W/(m K) along a, 0.25 along b and 0.21 along c. Tunnelling isn't calculated again for the mean values without four-phonon scattering and with one isotope of each element, but is held at 0.18 W/(m K).", "By the fitted force constants, the lowest optical mode at Γ is 13 cm⁻¹, moving the atoms mostly perpendicular to c, with 100% of its kinetic energy on Cl (100% on Cl2); and the lowest mode of the waves that double the cell, at the zone-boundary point q = (0, 0, 1), is 16 cm⁻¹, moving the atoms mostly perpendicular to c, with 100% of its kinetic energy on Cl (100% on Cl2). Under 40 cm⁻¹ the fit can be off by tens of cm⁻¹, and can hide a weak instability. A mode can be low because its atoms are heavy, so these shares needn't show which atom is held most loosely.", "At 600 K its phonons are strongly damped. Heat then also shifts their frequencies, which is left out, and can change the value by a third or more.", "In its harmonic spectrum, by frozen waves, a mode at Γ or on the zone's boundary is too soft, beside the calculation's noise, to be sure of its frequency or that it's real."]}, "run_times": {"this_property": ["Drawing of randomly displaced supercells: 1 s on 4 vCPUs (AMD EPYC).", "r²SCAN+rVV10 single point, 46 runs: from 4 s to 22 s (both of those: 45 atoms, 4 k-points) on 16 vCPUs, summing to 9.5 min.", "r²SCAN+rVV10 single point, 90 runs: from 11 s (27 atoms, 4 k-points) to 43 s (36 atoms, 4 k-points) on 4 vCPUs (Intel Xeon), summing to 37 min.", "r²SCAN DFPT permittivity and Born charges with their ground state (9 atoms, 75 k-points, further k-points of its own for the field's response): 16 s on 16 vCPUs (Intel Xeon).", "phono3py and FourPhonon, phonon Boltzmann transport with three-phonon scattering and randomly sampled four-phonon processes, after a fit of force constants to given forces (9 atoms, 1,134 three-phonon q-points): 3.6 min on 16 vCPUs (Intel Xeon).", "Together these used 6.1 vCPU-hours."]}}